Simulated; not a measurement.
{"formula": "Sr3Mn2WO9", "space_group": "P-3m1", "property": "relaxed structure and formation energy", "method": {"name": "r²SCAN", "program": "dft", "known_error": "On oxides and halides in our tests, it missed measured formation enthalpies by 0.07 eV per atom and volumes by 1% on average."}, "notes": ["A learned potential took the relaxation's first steps, and DFT finished it. No distortion of lower symmetry was looked for, except any that an order of spins or orbitals brings, so the crystal may be unstable against one.", "The values with spin–orbit coupling rest on a further run, with no atom moved and the spins started along c. All the others leave it out.", "The hull is built from a list of measured and predicted phases of these elements, in the same method. Most of those were relaxed by a learned potential and then loosely by DFT, which in a few left the potential's cell as it was.", "In our tests the cohesive energies of 22 transition metals missed by 0.4 eV per atom on average, and a compound carries its elements' errors in proportion.", "The states at the Fermi level are averaged over about 0.1 eV.", "A label such as Sr1 counts that element's sites, in the structure's order.", "Our list of phases has no other structure of this formula, so none was compared.", "Without a U, r²SCAN can turn an insulating oxide or halide with moments into a metal.", "r²SCAN can give a metal moments that are too large, or that the real one lacks, and can choose the wrong order."], "caution": "Some of these results are doubtful; see the notes after them.", "values": {"formation_energy_eV_per_atom": -2.754, "energy_above_hull_meV_per_atom": 0, "cohesive_energy_eV_per_atom": 5.78, "band_gap_eV": 0.0, "states_at_fermi_level_per_eV_per_atom": 0.03, "unenhanced_sommerfeld_coefficient_mJ_per_K2_per_mol_of_atoms": 0.06, "density_g_per_cm3": 6.37, "volume_Å3_per_atom": 12.17, "magnetic_order": "ferromagnetic", "kind_of_order_is_decided_in_this_method": false, "net_moment_μB_per_formula_unit": 8.0, "formation_energy_with_spin_orbit_eV_per_atom": -2.75, "band_gap_with_spin_orbit_eV": 0.0, "states_at_fermi_level_with_spin_orbit_per_eV_per_atom": 0.03, "dimensions_of_bonding": 3, "is_polar": false, "nearest_neighbours_Å": {"W–O": 1.91, "Mn–O": 1.93, "Sr–O": 2.68}, "neighbours": {"Sr1": "12 O (6 at 2.78 and 6 at 2.79 Å) [SrO₁₂ cuboctahedron]", "Sr2": "12 O (3 at 2.68, 6 at 2.78 and 3 at 2.89 Å) [SrO₁₂ cuboctahedron]", "Mn": "6 O (3 at 1.93 and 3 at 2.06 Å) [MnO₆ octahedron]", "W": "6 O at 1.91 Å [WO₆ octahedron]", "O1": "2 Mn at 1.93 Å (180° apart) and 4 Sr (2 at 2.68 and 2 at 2.78 Å)", "O2": "1 W at 1.91 Å, 1 Mn at 2.06 Å (W–O–Mn 178°) and 4 Sr (2 at 2.78, 1 at 2.79 and 1 at 2.89 Å)"}, "shortest_distances_of_other_pairs_Å": {"Sr–Mn": 3.23, "Sr–W": 3.42, "Sr–Sr": 3.86, "Mn–Mn": 3.86, "Mn–W": 3.97}, "lowest_mixture_of_other_formulas": [{"formula": "Sr2Mn2O5", "space_group": "Pbam", "share_of_atoms": 0.6, "formation_energy_eV_per_atom": -2.637, "structure_is_from": "the Materials Project"}, {"formula": "SrWO4", "space_group": "I4_1/a", "share_of_atoms": 0.4, "formation_energy_eV_per_atom": -2.89, "structure_is_from": "the Materials Project"}], "energy_above_that_mixture_meV_per_atom": -16}, "structure": {"cell": {"a": 5.55, "c": 6.84}, "sites": [["Sr", "1a", 0, 0, 0], ["Sr", "2d", "1/3", "2/3", 0.3144], ["Mn", "2d", "1/3", "2/3", 0.8428], ["W", "1b", 0, 0, 0.5], ["O", "3e", 0.5, 0, 0], ["O", "6i", 0.1625, 0.8375, 0.6613]], "relaxed_in": "r²SCAN", "before_relaxation": {"source": "a calculated one from the Alexandria database", "space_group": "P-3m1", "cell": {"a": 5.645, "c": 6.961}, "sites": [["Sr", "1a", 0, 0, 0], ["Sr", "2d", "1/3", "2/3", 0.3105], ["Mn", "2d", "1/3", "2/3", 0.841], ["W", "1b", 0, 0, 0.5], ["O", "3e", 0.5, 0, 0], ["O", "6i", 0.1623, 0.8377, 0.6615]]}}, "notes_on_the_results": {"notes": ["The formation energy is relative to fcc Sr (ferromagnetic in r²SCAN, unlike the real metal; the moments lower it by about 8 meV per atom), antiferromagnetic δ-Mn (lower in r²SCAN than its usual form), bcc W and O₂ molecules.", "The relaxed crystal is itself among the listed phases, one from Alexandria.", "The magnetic order is undecided, since the lowest states are too close to rank with confidence.", "The Mn ions lie on a symmetry axis and, by a rough count from the net moment, may have their d level partly filled, and no run started from a Jahn–Teller distortion that alternates from ion to ion. So r²SCAN could have missed a gap that needs such a distortion, or an order of the orbitals or charges.", "It has no gap, as the valence and conduction bands overlap, by at least 0.32 eV.", "With spin–orbit coupling it has no gap, as the valence and conduction bands, of both spins together, overlap by at least 0.30 eV. Without it there is none, as they overlap by at least 0.32 eV. The two overlaps come from different k-points, so a change in them needn't all be the coupling's."]}, "run_times": {"relaxation_and_ground_state": ["The learned potential PET-OMat, first guess at the structure, which DFT may not use (15 atoms): 8 s on 4 vCPUs (AMD EPYC).", "r²SCAN single point, 3 runs (15 atoms, spin-polarised): from 11 s (4×4×4 k-mesh) to 18 s (144 k-points, light settings) on 4 vCPUs (AMD EPYC), summing to 43 s.", "r²SCAN single point, 10 runs (spin-polarised): from 7 s (30 atoms, 72 k-points, light settings) to 74 s (60 atoms, 96 k-points, light settings) on 16 vCPUs, summing to 4.0 min.", "r²SCAN relaxation, 2 runs (15 atoms, spin-polarised): 17 s (288 k-points, 2 steps) and 43 s (135 k-points, 8 steps) on 16 vCPUs.", "r²SCAN single point with band energies, 4 runs (15 atoms, 486 k-points, spin-polarised): from 26 s (bands at 22 k-points) to 79 s (bands at 441 k-points) on 16 vCPUs, summing to 2.7 min.", "r²SCAN single point with density of states (15 atoms, 135 k-points, 1,080-point k-mesh for the density of states, spin-polarised): 19 s on 16 vCPUs (Intel Xeon).", "r²SCAN+SOC single point with density of states (15 atoms, 135 k-points, 1,080-point k-mesh for the density of states): 1.7 min on 16 vCPUs (Intel Xeon).", "r²SCAN+SOC single point with band energies (15 atoms, 135 k-points, bands at 15 k-points): 39 s on 16 vCPUs (AMD EPYC).", "Together these used 2.8 vCPU-hours."]}}